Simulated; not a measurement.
{"formula": "Ti3Pt4Bi2Sb2", "space_group": "I-42m", "property": "band gap under pressure", "method": {"name": "r²SCAN, from cells of slightly less and more volume with the shape and atoms relaxed, at 0 K", "program": "dft", "known_error": "In our tests of r²SCAN on nine mostly stiff crystals without moments, the gap's dE/d ln V was on average 1.0 eV from the measured one and its dE/dP 7 meV per GPa, though a soft crystal's error per GPa can be many times that."}, "notes": ["The slopes leave out spin–orbit coupling, which can change them."], "caution": "The crystal's structure or ground state is in some doubt; see the notes after the results.", "values": {"gap_slope_with_pressure_meV_per_GPa": 16.0, "gap_slope_with_log_volume_eV": -1.99, "least_direct_gap_slope_with_log_volume_eV": -1.47, "hydrostatic_bulk_modulus_GPa": 124}, "structure": {"cell": {"a": 6.258, "c": 12.417}, "sites": [["Ti", "2a", 0, 0, 0], ["Ti", "4d", 0, 0.5, 0.25], ["Pt", "8i", 0.2304, 0.2304, 0.1356], ["Bi", "4c", 0, 0.5, 0], ["Sb", "4e", 0, 0, 0.2688]], "relaxed_in": "r²SCAN", "starting_structure": "a calculated one from the Open Quantum Materials Database"}, "ground_state": {"method": "r²SCAN", "program": "dft", "energy_above_hull_meV_per_atom": 16, "band_gap_eV": 0.7, "band_gap_with_spin_orbit_eV": 0.66, "magnetic_order": "none"}, "notes_on_the_results": {"notes": ["With 2% less and more volume (steps of 0.02 in ln V), and the shape and atoms relaxed, the pressure changes by +2.61 and −2.36 GPa, which is a bulk modulus of 124 GPa. Each 1% of volume changes a by 0.32% and c by 0.36%.", "The r²SCAN gap changes by +39 meV when squeezed and by −40 meV when stretched, so dE/d ln V is −1.99 eV and dE/dP is 16.0 meV per GPa.", "The least direct gap changes by +29 meV when squeezed and by −30 meV when stretched, so its dE/d ln V is −1.47 eV and its dE/dP is 11.8 meV per GPa.", "The remaining notes are on the crystal's structure and ground state.", "Without spin–orbit coupling, a narrow gap in r²SCAN of a compound of Sb, Te, Hg or Tl can be too wide as well as too narrow."]}, "run_times": {"this_property": ["r²SCAN relaxation in a fixed cell, 5 runs (11 atoms, 147 k-points): from 10 s (3 steps) to 14 s (4 steps) on 16 vCPUs (AMD EPYC), summing to 57 s.", "r²SCAN single point with band energies, 3 runs (11 atoms, 5×5×5 k-mesh, bands at 33 k-points): 26 s each on 4 vCPUs (AMD EPYC), summing to 78 s.", "Together these used 20 vCPU-minutes."]}}